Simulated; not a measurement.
{"formula": "CuAg2Zn4", "space_group": "P1", "property": "electric field gradients and quadrupole couplings", "method": {"name": "r²SCAN", "program": "dft", "known_error": "In our tests on 74 crystals, 83 quadrupole couplings of various elements lay typically 10% from the measured ones, and within 25% four times in five, though small ones can be far off."}, "notes": ["The gradients are for atoms at rest. Vzz is the tensor's principal value of largest size. A coupling is the size of eQVzz/h, for the isotope's tabulated quadrupole moment Q (Stone, IAEA, INDC(NDS)-0833, 2021). A site's number counts its element's sites in the structure's order."], "caution": "Some of these results are doubtful; see the notes after them.", "structure": {"cell": {"a": 5.446, "b": 6.521, "c": 6.786, "alpha": 113.5, "beta": 102.12, "gamma": 102.09}, "sites": [["Cu", "1a", 0, 0, 0], ["Cu", "1a", 0.3162, 0.5486, 0.8332], ["Ag", "1a", 0.2593, 0.8083, 0.2566], ["Ag", "1a", 0.4542, 0.154, 0.7222], ["Ag", "1a", 0.6804, 0.2984, 0.4366], ["Ag", "1a", 0.7637, 0.8085, 0.2765], ["Zn", "1a", 0.075, 0.733, 0.6107], ["Zn", "1a", 0.1677, 0.2676, 0.4198], ["Zn", "1a", 0.369, 0.3872, 0.1288], ["Zn", "1a", 0.5006, 0.9748, 0.0086], ["Zn", "1a", 0.572, 0.7325, 0.6072], ["Zn", "1a", 0.8335, 0.5775, 0.8725], ["Zn", "1a", 0.8798, 0.3818, 0.1372], ["Zn", "1a", 0.9561, 0.1589, 0.7207]], "relaxed_in": "r²SCAN", "starting_structure": "a calculated one from the Alexandria database"}, "values": {"sites": {"Cu1": {"Vzz_1e21_V_per_m2": 2.12, "asymmetry": 0.71, "Vzz_axis": "towards a neighbouring Zn", "isotope": "63Cu", "quadrupole_coupling_size_MHz": 11.3, "highest_NQR_line_MHz": 6.09}, "Cu2": {"Vzz_1e21_V_per_m2": 2.0, "asymmetry": 0.79, "Vzz_axis": "at 75° to its shortest bond (to Zn)", "isotope": "63Cu", "quadrupole_coupling_size_MHz": 10.6, "highest_NQR_line_MHz": 5.85}, "Ag1": {"Vzz_1e21_V_per_m2": -4.92, "asymmetry": 0.54}, "Ag2": {"Vzz_1e21_V_per_m2": -1.6, "asymmetry": 0.86}, "Ag3": {"Vzz_1e21_V_per_m2": -3.05, "asymmetry": 0.16}, "Ag4": {"Vzz_1e21_V_per_m2": -5.62, "asymmetry": 0.34}, "Zn1": {"Vzz_1e21_V_per_m2": 1.36, "asymmetry": 0.93, "isotope": "67Zn", "quadrupole_coupling_size_MHz": 4.01, "highest_NQR_line_MHz": 1.07}, "Zn2": {"Vzz_1e21_V_per_m2": -3.67, "asymmetry": 0.58, "isotope": "67Zn", "quadrupole_coupling_size_MHz": 10.8, "highest_NQR_line_MHz": 3.07}, "Zn3": {"Vzz_1e21_V_per_m2": -1.73, "asymmetry": 0.49, "isotope": "67Zn", "quadrupole_coupling_size_MHz": 5.11, "highest_NQR_line_MHz": 1.47}, "Zn4": {"Vzz_1e21_V_per_m2": 3.09, "asymmetry": 0.77, "isotope": "67Zn", "quadrupole_coupling_size_MHz": 9.13, "highest_NQR_line_MHz": 2.51}, "Zn5": {"Vzz_1e21_V_per_m2": 1.54, "asymmetry": 0.23, "isotope": "67Zn", "quadrupole_coupling_size_MHz": 4.55, "highest_NQR_line_MHz": 1.35}, "Zn6": {"Vzz_1e21_V_per_m2": 3.3, "asymmetry": 0.63, "isotope": "67Zn", "quadrupole_coupling_size_MHz": 9.74, "highest_NQR_line_MHz": 2.74}, "Zn7": {"Vzz_1e21_V_per_m2": -1.9, "asymmetry": 0.76, "isotope": "67Zn", "quadrupole_coupling_size_MHz": 5.61, "highest_NQR_line_MHz": 1.54}, "Zn8": {"Vzz_1e21_V_per_m2": 1.76, "asymmetry": 0.88, "isotope": "67Zn", "quadrupole_coupling_size_MHz": 5.18, "highest_NQR_line_MHz": 1.4}}}, "ground_state": {"method": "r²SCAN", "program": "dft", "energy_above_hull_meV_per_atom": 50, "magnetic_order": "none"}, "notes_on_the_results": {"notes": ["At Cu1, a coarser mesh of k-points changes the gradient by 10%.", "At Cu2, a coarser mesh of k-points changes the gradient by 10%.", "By Löwdin's projections, Cu1's d orbitals hold 9.83 electrons, and dxy + dx²−y² − (dxz + dyz)/2 − dz² is −0.02, with z along the axis of Vzz; Cu2's d orbitals hold 9.83 electrons, and dxy + dx²−y² − (dxz + dyz)/2 − dz² is −0.02, with z along the axis of Vzz. These counts move charge from anions to cations, so they compare only between sites with like neighbours, and to about 0.03 electron. A positive imbalance makes Vzz more positive, but uneven p orbitals, which aren't counted, often outweigh it.", "At Ag1, Ag2, Ag3, Ag4, Zn1, Zn2, Zn3, Zn4, Zn5, Zn6, Zn7 and Zn8, a coarser mesh of k-points may change the gradient by up to a quarter, or by 0.04 × 10²¹ V/m² where it is small.", "Where the asymmetry is near 1, Vzz's sign and axis say little."]}, "run_times": {"this_property": ["r²SCAN single point with electric field gradients, 2 runs (14 atoms): 53 s (490 k-points) and 4.2 min (960 k-points) on 16 vCPUs.", "r²SCAN single point (14 atoms, 490 k-points): 64 s on 16 vCPUs (AMD EPYC).", "Together these used 98 vCPU-minutes."]}}